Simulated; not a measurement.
{"formula": "MoNi2Ir", "space_group": "I-4m2", "property": "orbital make-up of the electronic states", "method": {"name": "r²SCAN, with Löwdin's projections of the states", "program": "our DFT code", "known_error": "In our tests on 61 crystals, our DFT code and VASP agreed within 0.05 eV on a centre and 1 point on a share nine times in ten, but another choice of orbitals often changes a share by 10 to 60% of itself, and typically moves a centre by 0.1 eV, or by 0.3 for an early metal's d and 0.7 for a metal's p."}, "notes": ["Our DFT code projects the states on free atoms' orbitals, made orthogonal by Löwdin's method, and our own script averages over energy, so counts and shares are approximate.", "A shell's centre is the mean energy of the middle 80% of its filled states, over all its element's atoms, and its marks are the means around their 10% and 90% points. Its count includes its share of the bonds, so a formally empty shell has one too.", "Energies are from the Fermi level, and states are counted down to −12 eV, or −17 for Mo 4d. A shell may have gaps between its marks, so its centre is a mean and needn't be a level. Weight in a distant band can pull a mark far out, and the centre too.", "Densities of states are of both spins, and are converged to about 5%, except beside narrow peaks and in dips. Those at the Fermi level are averaged over about 0.1 eV, so beside a steep edge they take in its tail.", "The rest of the states lies in shells that aren't named, such as most elements' outer s, or in no orbital, as between the atoms. Most metals' empty p shells aren't projected on, so their neighbours' counts and shares take in part of that weight.", "These states are calculated without spin–orbit coupling, which would split Ir 5d."], "caution": "The crystal's structure or ground state is in some doubt; see the notes after the results.", "structure": {"cell": {"a": 3.675, "c": 7.486}, "sites": [["Mo", "2a", 0, 0, 0], ["Ni", "2b", 0, 0, 0.5], ["Ni", "2c", 0, 0.5, 0.25], ["Ir", "2d", 0, 0.5, 0.75]], "relaxed_in": "r²SCAN", "starting_structure": "a calculated one from the Alexandria database"}, "values": {"filled_shells": {"Mo 4d": {"electrons_per_atom": 5.3, "centre_eV": -3.46, "lower_mark_eV": -5.9, "upper_mark_eV": -0.8}, "Ni 3d": {"electrons_per_atom": 8.8, "centre_eV": -2.1, "lower_mark_eV": -4.3, "upper_mark_eV": -0.6}, "Ir 5d": {"electrons_per_atom": 7.9, "centre_eV": -3.76, "lower_mark_eV": -5.7, "upper_mark_eV": -1.0}}, "states_at_the_fermi_level_per_eV_per_atom": 0.78, "mean_states_per_eV_per_atom_in_ranges_from_the_fermi_level": {"−1.5 to 0 eV": 1.35, "−0.3 to 0 eV": 0.82, "0 to 0.3 eV": 0.76, "0 to 1.5 eV": 0.78}, "shares_at_the_fermi_level_percent": {"Ni 3d": 43, "Mo 4d": 33, "Ir 5d": 16, "the rest": 8}, "states_at_the_fermi_level_per_eV_per_atom_of_its_element": {"Mo 4d": 1.02, "Ni 3d": 0.68, "Ir 5d": 0.49}}, "ground_state": {"method": "r²SCAN", "program": "our DFT code", "energy_above_hull_meV_per_atom": 15, "magnetic_order": "none"}, "notes_on_the_results": {"notes": ["Within 1.5 eV of the Fermi level the density of states, per eV and atom and averaged over about 0.1 eV, is highest (2.09) at −1.45 eV. Within 1.5 eV of the Fermi level it is lowest (0.61) at +0.55 eV.", "The remaining notes are on the crystal's structure and ground state.", "The crystal lies 15 meV per atom above another structure of this formula, one from Alexandria in space group Pnma."]}, "run_times": {"this_property": ["Our DFT code, r²SCAN single point with density of states (4 atoms, 11×11×11 k-mesh, 20×20×20 k-mesh for the density of states): 70 s on 4 vCPUs (Intel Xeon)."]}}